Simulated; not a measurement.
{"formula": "LaHfSbO6", "space_group": "P312", "property": "elastic stiffness", "method": {"name": "r²SCAN, from the stresses under strains of about 1% with the atoms relaxed, at 0 K", "program": "dft", "known_error": "In our tests of r²SCAN on semiconductors and insulators without moments, the bulk modulus was typically 6% from the measured one (167 crystals), and the shear modulus 4%, mostly too high (57)."}, "notes": ["The constants are the independent ones, in Voigt's notation, with x along a and y in the plane of a and b.", "The first three moduli are a polycrystal's, as Hill's means of Reuss's and Voigt's bounds, and they give the sound speeds and the Debye temperature. The hydrostatic bulk modulus is a single crystal's, in the limit of zero pressure. The minimum conductivity is Cahill's estimate of what vibrations alone would carry in the same solid fully disordered, at high temperature, and isn't the crystal's.", "An elastically stable crystal can still have unstable vibrations.", "The values leave out spin–orbit coupling.", "The remaining notes are on the crystal's structure and ground state.", "The gap in r²SCAN is typically 20 to 30% too narrow, by our tests."], "structure": {"cell": {"a": 5.394, "c": 5.153}, "sites": [["La", "1a", 0, 0, 0], ["Hf", "1d", "1/3", "2/3", 0.5], ["Sb", "1f", "2/3", "1/3", 0.5], ["O", "6l", 0.3747, 0.0131, 0.285]], "relaxed_in": "r²SCAN", "starting_structure": "a calculated one, made by putting other elements into a structure from the Materials Project or the Crystallography Open Database and relaxing it with the learned potential PET-OMat"}, "values": {"bulk_modulus_GPa": 139, "shear_modulus_GPa": 57.2, "young_modulus_GPa": 151, "poisson_ratio": 0.32, "elastically_stable": true, "elastic_constants_GPa": {"C11": 263, "C12": 130, "C13": 94.6, "C33": 153, "C44": 57.8, "C15": 19.7}, "density_g_per_cm3": 6.84, "hydrostatic_bulk_modulus_GPa": 132, "bulk_modulus_bounds_GPa": [132, 147], "shear_modulus_bounds_GPa": [53.9, 60.5], "universal_anisotropy_index": 0.72, "bulk_over_shear_modulus": 2.44, "young_moduli_along_x_y_z_GPa": [167, 167, 108], "linear_compressibilities_along_x_y_z_per_TPa": [1.39, 1.39, 4.81], "longitudinal_sound_speed_km_per_s": 5.61, "transverse_sound_speed_km_per_s": 2.89, "mean_sound_speed_km_per_s": 3.24, "debye_temperature_K": 396, "minimum_lattice_thermal_conductivity_W_per_m_K": 1.1}, "ground_state": {"method": "r²SCAN", "program": "dft", "energy_above_hull_meV_per_atom": 37, "magnetic_order": "none"}, "run_times": {"this_property": ["r²SCAN relaxation in a fixed cell for the elastic constants, 5 runs (9 atoms, 150 k-points): from 12 s (1 step) to 88 s (5 steps) on 4 vCPUs, summing to 3.2 min."]}}